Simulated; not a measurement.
{"formula": "Ta2VC2", "space_group": "C2/m", "property": "surface energy and work function", "of": {"face": "(0 0 1)", "termination": "V, with TaC at 0.78 Å beneath it as cut"}, "method": {"name": "r²SCAN on a slab", "program": "dft", "known_error": "In our r²SCAN tests, work functions were 0.2 eV too low on average and up to 0.7 (37 faces of 16 crystals), and five elements' mean surface energies within 21% of measurement; compounds' are untested."}, "notes": ["The surface stress is rough: in our test on one face of a metal, it went from 0.8 to 1.9 N/m with the mesh and the thickness.", "The cut breaks 27.5 Ta–V (2.95 to 3.13 Å), 9.2 V–C (1.99 Å), 4.6 Ta–Ta (2.98 Å) and 4.6 V–V (2.66 Å) bonds per nm², for the two new faces together.", "The slab is bare and stoichiometric. A learned potential (PET-OMat) chose its cut and starting positions, from which r²SCAN relaxed it. A reconstruction may have been missed, and no other thickness was tried.", "The values leave out spin–orbit coupling."], "values": {"surface_energy_J_per_m2": 2.86, "work_function_eV": 3.28, "tensile_surface_stress_averaged_over_directions_N_per_m": 1.2, "outer_atoms_move_out_from_slab_middle_A": {"V": -0.15}}, "structure": {"cell": {"a": 9.738, "b": 4.483, "c": 6.009, "beta": 113.35}, "sites": [["Ta", "4i", 0.0163, 0, 0.2637], ["Ta", "4i", 0.3275, 0, 0.9049], ["V", "4i", 0.3515, 0, 0.4006], ["C", "4i", 0.1681, 0, 0.0869], ["C", "4i", 0.4966, 0, 0.7443]], "relaxed_in": "r²SCAN", "starting_structure": "a calculated one from the Alexandria database", "slab": {"atoms": 30, "thickness_A": 16.6, "surface_cell": {"a": 4.48, "b": 5.36, "gamma": 114.7}}}, "ground_state": {"method": "r²SCAN", "program": "dft", "energy_above_hull_meV_per_atom": 43, "magnetic_order": "none"}, "run_times": {"this_property": ["The learned potential PET-OMat, first guess at the structure, which DFT may not use (10 atoms): 10 s on 4 vCPUs (AMD EPYC).", "The learned potential PET-OMat, screening and relaxations of candidate slabs, 3 runs (at most 112 atoms): from 25 s (1 face) to 2.4 min (15 faces) on 16 vCPUs, summing to 3.5 min.", "r²SCAN relaxation in a fixed cell, 3 runs (cell with vacuum): from 39 s (50 atoms, 24 k-points, 5 steps) to 48 s (30 atoms, 81 k-points, 7 steps) on 16 vCPUs, summing to 2.1 min.", "r²SCAN single point, 6 runs: from 28 s (10 atoms, 2,028 k-points) to 81 s (30 atoms, 169 k-points, cell with vacuum) on 16 vCPUs (AMD EPYC), summing to 4.8 min.", "Together these used 2.8 vCPU-hours.", "These runs were for 3 cuts of its faces together."]}}